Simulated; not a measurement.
{"formula": "Tl5Cd2Cl12", "space_group": "C2/m", "property": "plasma frequency and Fermi velocity", "method": {"name": "r²SCAN+rVV10", "program": "The DFT code and BoltzTraP2 26.3.1", "known_error": "In our tests on 28 metals, its plasma frequencies missed the measured ones by 13% in the median and were mostly too high, most of all in the magnets Fe and FeSn, at 1.7 and 2.6 times the measured."}, "notes": ["BoltzTraP2 interpolated the bands from 290 irreducible k-points. The sums over the Fermi surface are at 300 K, without spin–orbit coupling. The plasma frequency is Drude's, unscreened. All electrons are taken to have one mean free path λ, which isn't calculated. Correlations that make electrons heavier are left out.", "These are the figures of the magnetic order that is given, and can change much with that order.", "The remaining notes are on the crystal's structure and ground state.", "Without a U, r²SCAN+rVV10 can turn an insulating oxide or halide with moments into a metal.", "r²SCAN+rVV10 can give a metal moments that are too large, or that the real one lacks, and can choose the wrong order."], "caution": "The crystal's structure or ground state is in some doubt; see the notes after the results.", "structure": {"cell": {"a": 16.554, "b": 7.805, "c": 8.786, "beta": 111.2}, "sites": [["Tl", "2a", 0, 0, 0], ["Tl", "4i", 0.2864, 0, 0.0994], ["Tl", "4i", 0.3144, 0, 0.6485], ["Cd", "4h", 0, 0.2589, 0.5], ["Cl", "4i", 0.0107, 0, 0.7019], ["Cl", "4i", 0.4923, 0, 0.2868], ["Cl", "8j", 0.1193, 0.2296, 0.0852], ["Cl", "8j", 0.168, 0.2584, 0.5989]], "relaxed_in": "r²SCAN+rVV10", "starting_structure": "a calculated one from the Alexandria database"}, "values": {"plasma_frequency_eV": 0.67, "rms_fermi_velocity_1e5_m_per_s": 1.13, "resistivity_times_mean_free_path_1e-16_ohm_m2": 135, "lowest_plasma_frequency_eV": 0.29, "highest_plasma_frequency_eV": 1.04, "resistivity_times_mean_free_path_along_best_axis_1e-16_ohm_m2": 60.2, "resistivity_times_mean_free_path_along_worst_axis_1e-16_ohm_m2": 554, "spin_polarisation_of_current_percent": -92}, "ground_state": {"method": "r²SCAN+rVV10", "program": "dft", "energy_above_hull_meV_per_atom": 64, "magnetic_order": "ferromagnetic", "kind_of_order_is_decided_in_this_method": false}, "notes_on_the_results": {"notes": ["The plasma frequency is 1.04 eV along b, 0.43 at 19° from the normal to the bc plane and 0.29 at 19° from c, with a root mean square of 0.67.", "The resistivity times λ is 60.2 × 10⁻¹⁶ Ω m² along b, 262 at 17° from the normal to the bc plane and 554 at 17° from c, with a harmonic mean of 135.", "The mean plasma frequency is 0.14 eV for the majority spin and 0.65 eV for the minority spin, which add in squares. In these sums the two spins have 0.04 and 0.33 states per eV and atom, with root-mean-square velocities of 0.71 and 1.17 × 10⁵ m/s. With one relaxation time, the current's spin polarisation is 92%, in favour of the minority spin.", "The remaining notes are on the crystal's structure and ground state.", "The magnetic order is undecided, since the lowest states are too close to rank with confidence.", "By the formula's charges, its Tl has a partly filled s shell, so in the real crystal those ions may split into two valences, and have no moments. In our tests the lowest forms of BaBiO₃, SrBiO₃ and BiO₂ had two Bi sites and no moments."]}, "run_times": {"this_property": ["r²SCAN+rVV10 single point with band energies, 5 runs (19 atoms, 200 k-points, spin-polarised): from 45 s (bands at 290 k-points) to 3.2 min (bands at 320 k-points) on 16 vCPUs, summing to 8.4 min.", "BoltzTraP2, band interpolation and Boltzmann transport, 3 runs (19 atoms, 4 bands): from 2 s (46 irreducible k-points) to 3 s (290 irreducible k-points) on 4 vCPUs (AMD EPYC), summing to 8 s.", "Together these used 2.3 vCPU-hours."]}}